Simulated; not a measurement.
{"formula": "Sr8Bi4OF2", "space_group": "I4/mmm", "property": "surface energy and band edges", "of": {"face": "(1 0 1)", "termination": "half a plane of SrO, with Sr at 0.40 Å beneath it as cut"}, "method": {"name": "r²SCAN+rVV10 on a slab, with HSE06 for the band edges that are marked so", "program": "dft", "known_error": "In our tests on ten faces, ionisation energies were on average 0.4 eV off in HSE06 and 0.8 in r²SCAN, and up to 1.1 and 1.7 too low (MgO), and seven faces' affinities 0.3 and 0.4 eV off on average, and up to 0.9 and 1.2; the surface energy is untested."}, "notes": ["The band edges are the crystal's own, and leave out the face's states in the gap.", "The cut leaves half of one plane on each side, and a face that ends in a whole plane can have very different values.", "The cut breaks 13.3 Sr–Bi (3.47 to 3.60 Å), 2.2 Sr–F (2.59 Å) and 2.2 Sr–O (2.48 to 2.98 Å) bonds per nm², for the two new faces together.", "The slab is bare and stoichiometric. A learned potential (PET-OMat) chose its cut and starting positions, from which r²SCAN+rVV10 relaxed it, with its middle held. A reconstruction may have been missed.", "The remaining notes are on the crystal's structure and ground state.", "Without spin–orbit coupling, the gap in r²SCAN+rVV10 of a compound of Pb, Bi or Po can be far wider than the real one, as it is in PbTe and Bi₂Te₃.", "With spin–orbit coupling a gap in r²SCAN+rVV10 is usually too narrow, so it needn't be nearer the real one than the gap without."], "structure": {"cell": {"a": 4.954, "c": 36.17}, "sites": [["Sr", "4c", 0, 0.5, 0], ["Sr", "4d", 0, 0.5, 0.25], ["Sr", "4e", 0, 0, 0.0823], ["Sr", "4e", 0, 0, 0.34], ["Bi", "4e", 0, 0, 0.1778], ["Bi", "4e", 0, 0, 0.4328], ["O", "2a", 0, 0, 0], ["F", "4e", 0, 0, 0.2711]], "relaxed_in": "r²SCAN+rVV10", "starting_structure": "a calculated one, made by putting other elements into a structure from the Materials Project or the Crystallography Open Database and relaxing it with the learned potential PET-OMat", "slab": {"atoms": 150, "thickness_A": 24.5, "surface_cell": {"a": 4.95, "b": 36.51, "gamma": 90.0}}}, "values": {"surface_energy_J_per_m2": 0.74, "ionisation_energy_eV": 2.77, "electron_affinity_eV": 1.53, "ionisation_energy_hse06_eV": 2.82, "electron_affinity_hse06_eV": 1.38, "gap_at_face_eV": 0.79, "filled_surface_states_above_valence_top_eV": 0.16, "empty_surface_states_below_conduction_bottom_eV": 0.3, "tensile_surface_stress_averaged_over_directions_N_per_m": 0.2, "outer_atoms_move_out_from_slab_middle_A": {"Sr": 0.08, "O": -0.1}}, "ground_state": {"method": "r²SCAN+rVV10", "program": "dft", "energy_above_hull_meV_per_atom": 18, "magnetic_order": "none"}, "notes_on_the_results": {"notes": ["The values leave out spin–orbit coupling, which takes the crystal's gap from 1.24 to 0.73 eV, and can move both band edges.", "Another cut of this face gives 0.74 J/m², as the mean of its two sides."]}, "run_times": {"this_property": ["The learned potential PET-OMat, first guess at the structure, which DFT may not use (15 atoms): 14 s on 4 vCPUs (AMD EPYC).", "The learned potential PET-OMat, screening and relaxations of candidate slabs, 4 runs: from 1.8 min (at most 128 atoms, 1 face) to 11 min (at most 128 atoms, 13 faces) on 16 vCPUs, summing to 17 min.", "r²SCAN+rVV10 single point, 22 runs: from 12 s (30 atoms, 36 k-points, cell with vacuum) to 11 min (75 atoms, 33 k-points, cell with vacuum) on 16 vCPUs, summing to 53 min.", "r²SCAN+rVV10 single point, 8 runs (15 atoms): from 36 s (50 k-points) to 4.6 min (96 k-points) on 4 vCPUs (Intel Xeon), summing to 15 min.", "r²SCAN+rVV10 relaxation in a fixed cell, 10 runs (cell with vacuum): from 7 s (15 atoms, 16 k-points, 6 steps) to 7.2 min (150 atoms, 5 k-points, 5 steps) on 16 vCPUs, summing to 30 min.", "r²SCAN+rVV10 single point with band energies, 5 runs (cell with vacuum): from 51 s (30 atoms, 36 k-points, bands at 17 k-points) to 29 min (150 atoms, 6 k-points, bands at 13 k-points) on 16 vCPUs, summing to 50 min.", "r²SCAN+rVV10 single point with band energies, 2 runs (15 atoms, bands at 1 k-point): 18 s (25 k-points) and 22 s (49 k-points) on 4 vCPUs (Intel Xeon).", "HSE06 single point with band energies (15 atoms, 49 k-points, bands at 3 k-points): 51 s on 16 vCPUs (AMD EPYC).", "HSE06 single point, 5 runs (cell with vacuum): from 38 s (15 atoms, 16 k-points) to 27 min (90 atoms, 4 k-points) on 16 vCPUs, summing to 56 min.", "Together these used 56 vCPU-hours.", "These runs were for 5 cuts of its faces together."]}}